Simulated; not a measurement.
{"formula": "BaCo4InO7", "space_group": "P1", "property": "a calculation that gave no result", "of": {"calculation": "a slab", "settings": {"faces": 3, "most_electrons": 3000, "hybrid_electrons": 1200, "states": true, "thickness": 12, "hybrid": true}, "face": "(1 0 0)", "cut": "1 of 2"}, "method": {"name": "a slab, for the crystal as relaxed in r²SCAN+U (U = 2.3 eV on Co)", "program": "dft"}, "notes": ["The remaining notes are on the crystal's structure and ground state.", "In our tests on oxides, the gap in r²SCAN with a U missed measured ones by 0.5 eV on average, and was about as often too wide as too narrow.", "r²SCAN+U can choose the wrong magnetic order, or give one to a crystal that really has none.", "With a U, an order of the d orbitals can distort a crystal far more than it really does."], "caution": "Some of these results are doubtful; see the notes after them.", "structure": {"cell": {"a": 6.215, "b": 6.236, "c": 10.156, "alpha": 90.29, "beta": 90.16, "gamma": 119.88}, "sites": [["Ba", "1a", 0, 0, 0], ["Ba", "1a", 0.3281, 0.6735, 0.5052], ["Co", "1a", 0.0117, 0.498, 0.8145], ["Co", "1a", 0.3216, 0.1593, 0.3152], ["Co", "1a", 0.4831, 0.9994, 0.8149], ["Co", "1a", 0.5051, 0.5236, 0.8196], ["Co", "1a", 0.6574, 0.3375, 0.5647], ["Co", "1a", 0.6698, 0.3347, 0.0654], ["Co", "1a", 0.8175, 0.6835, 0.3151], ["Co", "1a", 0.8534, 0.1817, 0.3157], ["In", "1a", 0.3238, 0.6789, 0.1246], ["In", "1a", 0.9985, 0.9971, 0.6232], ["O", "1a", 0.0056, 0.4437, 0.0039], ["O", "1a", 0.1391, 0.8365, 0.2319], ["O", "1a", 0.154, 0.8232, 0.7419], ["O", "1a", 0.1833, 0.3711, 0.2665], ["O", "1a", 0.1983, 0.3478, 0.7405], ["O", "1a", 0.3219, 0.1103, 0.5026], ["O", "1a", 0.4469, 0.0005, 0.0033], ["O", "1a", 0.541, 0.5504, 0.0022], ["O", "1a", 0.6609, 0.8676, 0.2483], ["O", "1a", 0.664, 0.3473, 0.7592], ["O", "1a", 0.6709, 0.3354, 0.2595], ["O", "1a", 0.6879, 0.8545, 0.7612], ["O", "1a", 0.7731, 0.6719, 0.5034], ["O", "1a", 0.8685, 0.2032, 0.5024]], "relaxed_in": "r²SCAN+U (U = 2.3 eV on Co)", "starting_structure": "a calculated one from the Materials Project"}, "ground_state": {"method": "r²SCAN+U", "program": "dft", "energy_above_hull_meV_per_atom": 17, "magnetic_order": "ferrimagnetic"}, "notes_on_the_results": {"notes": ["Those differ slightly, which adds to the error of any difference between the runs, and can by itself fail a check.", "The slab of (1 0 0) gave no values. A run needed more time or memory than it was given.", "The remaining notes are on the crystal's structure and ground state.", "The crystal's relaxation moved far from the starting structure.", "The crystal's relaxation began in space group P6_3mc with 26 atoms in the primitive cell, and didn't keep that symmetry.", "Its opposed Co moments are equal, as in an antiferromagnet, and it counts as ferrimagnetic only because no symmetry relates their sites."]}, "run_times": {"this_calculation": ["The learned potential PET-OMat, first guess at the structure, which DFT may not use (26 atoms): 16 s on 4 vCPUs (AMD EPYC).", "The learned potential PET-OMat, screening and relaxations of candidate slabs, 4 runs: from 87 s (at most 96 atoms, 1 face) to 8.5 min (at most 96 atoms, 12 faces) on 16 vCPUs, summing to 16 min.", "r²SCAN+U single point, with its SCF unconverged, 9 runs (78 atoms, spin-polarised, cell with vacuum): from 59 min (15 k-points) to 3.2 h (25 k-points) on 16 vCPUs (AMD EPYC), summing to 19 h.", "r²SCAN+U single point, out of memory, 5 runs (78 atoms, spin-polarised, cell with vacuum): from 6 s (15 k-points) to 14 s (25 k-points) on 32 vCPUs (AMD EPYC), summing to 45 s.", "r²SCAN+U single point (78 atoms, 25 k-points, spin-polarised, cell with vacuum): 3.3 h on 16 vCPUs (AMD EPYC).", "r²SCAN+U single point, 11 runs (spin-polarised): from 39 s (52 atoms, 6 k-points, cell with vacuum) to 71 min (78 atoms, 54 k-points, cell with vacuum) on 16 vCPUs (AMD EPYC), summing to 2.1 h.", "r²SCAN+U single point, 2 runs (78 atoms, spin-polarised, cell with vacuum): 22 min (54 k-points) and 56 min (81 k-points) on 32 vCPUs.", "r²SCAN+U relaxation in a fixed cell, 3 runs (spin-polarised): from 2.8 min (26 atoms, 105 k-points, 7 steps) to 12 min (52 atoms, 12 k-points, cell with vacuum, 9 steps) on 16 vCPUs (AMD EPYC), summing to 24 min.", "r²SCAN+U single point with band energies, 3 runs (spin-polarised): from 15 s (26 atoms, 24 k-points, bands at 1 k-point) to 3.9 min (78 atoms, 15 k-points, bands at 17 k-points, cell with vacuum) on 16 vCPUs (AMD EPYC), summing to 4.8 min.", "HSE06 single point with band energies (26 atoms, 24 k-points, bands at 4 k-points, spin-polarised): 2.5 min on 16 vCPUs (AMD EPYC).", "HSE06 single point, with its SCF unconverged (52 atoms, 6 k-points, spin-polarised, cell with vacuum): 12 min on 16 vCPUs (AMD EPYC).", "HSE06 single point, unfinished (52 atoms, 6 k-points, spin-polarised, cell with vacuum): 20 h on 16 vCPUs (AMD EPYC).", "r²SCAN+U relaxation in a fixed cell, with its SCF unconverged (52 atoms, 12 k-points, spin-polarised, cell with vacuum): 22 min on 16 vCPUs (AMD EPYC).", "r²SCAN+U relaxation in a fixed cell (52 atoms, 12 k-points, spin-polarised, cell with vacuum, 8 steps): 88 min on 32 vCPUs (AMD EPYC).", "Together these used 813 vCPU-hours."]}}